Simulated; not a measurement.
{"formula": "RbLa2CuSe3S", "space_group": "Cmcm", "property": "electric field gradients and quadrupole couplings", "method": {"name": "r²SCAN+rVV10", "program": "dft", "known_error": "In our tests on 74 crystals, 83 quadrupole couplings of various elements lay typically 10% from the measured ones, and within 25% four times in five, though small ones can be far off."}, "notes": ["The gradients are for atoms at rest. Vzz is the tensor's principal value of largest size. A coupling is the size of eQVzz/h, for the isotope's tabulated quadrupole moment Q (Stone, IAEA, INDC(NDS)-0833, 2021). A site's number counts its element's sites in the structure's order.", "The remaining notes are on the crystal's structure and ground state.", "r²SCAN+rVV10 puts Cu's and Ag's filled d levels too high, so such a compound's gap is typically 0.6 to 1.1 eV too narrow, and can close."], "caution": "Some of these results are doubtful; see the notes after them.", "values": {"sites": {"Rb": {"Vzz_1e21_V_per_m2": -1.46, "asymmetry": 0.23, "isotope": "87Rb", "quadrupole_coupling_size_MHz": 4.71, "highest_NQR_line_MHz": 2.37}, "La": {"Vzz_1e21_V_per_m2": -1.72, "asymmetry": 0.86, "isotope": "139La", "quadrupole_coupling_size_MHz": 8.59, "highest_NQR_line_MHz": 1.69}, "Cu": {"Vzz_1e21_V_per_m2": -2.17, "asymmetry": 0.77, "Vzz_axis": "along a", "isotope": "63Cu", "quadrupole_coupling_size_MHz": 11.6, "highest_NQR_line_MHz": 6.33}, "Se1": {"Vzz_1e21_V_per_m2": 0.88, "asymmetry": 0.75}, "Se2": {"Vzz_1e21_V_per_m2": 8.48, "asymmetry": 0.42}, "S": {"Vzz_1e21_V_per_m2": 7.36, "asymmetry": 0.45, "isotope": "33S", "quadrupole_coupling_size_MHz": 12.4, "highest_NQR_line_MHz": 6.38}}}, "structure": {"cell": {"a": 4.246, "b": 14.645, "c": 14.548}, "sites": [["Rb", "4c", 0, 0.0968, 0.25], ["La", "8f", 0, 0.3645, 0.0651], ["Cu", "4c", 0, 0.8381, 0.25], ["Se", "4a", 0, 0, 0], ["Se", "8f", 0, 0.2664, 0.6173], ["S", "4c", 0, 0.4194, 0.25]], "relaxed_in": "r²SCAN+rVV10", "starting_structure": "a calculated one from the Open Quantum Materials Database"}, "ground_state": {"method": "r²SCAN+rVV10", "program": "dft", "energy_above_hull_meV_per_atom": 19, "magnetic_order": "none"}, "notes_on_the_results": {"notes": ["By Löwdin's projections, Cu's d orbitals hold 9.79 electrons, and dxy + dx²−y² − (dxz + dyz)/2 − dz² is −0.02, with z along the axis of Vzz. These counts move charge from anions to cations, so they compare only between sites with like neighbours, and to about 0.03 electron. A positive imbalance makes Vzz more positive, but uneven p orbitals, which aren't counted, often outweigh it.", "Where the asymmetry is near 1, Vzz's sign and axis say little."]}, "run_times": {"this_property": ["r²SCAN+rVV10 single point with electric field gradients (16 atoms, 80 k-points): 94 s on 4 vCPUs (Intel Xeon).", "r²SCAN+rVV10 single point (16 atoms, 80 k-points): 72 s on 4 vCPUs (Intel Xeon).", "Together these used 11 vCPU-minutes."]}}